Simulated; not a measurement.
{"formula": "C5H12F5N2P", "space_group": "Cc", "property": "effective masses", "method": {"name": "r²SCAN+rVV10 without spin–orbit coupling or phonons, as the bare bands' conductivity masses, averaged over each edge's carriers at 300 K", "program": "The DFT code and BoltzTraP2 26.3.1"}, "notes": ["A carrier's mass is the harmonic mean over directions.", "The distance to the next band is the least at one k-point, among the states within 0.1 eV of the edge.", "A density-of-states mass gives the effective density of states at 300 K, and can lie under the conductivity mass where a band isn't parabolic.", "Values are capped at 50 mₑ. A heavier mass is only rough, and the interpolation's noise can make it far too light.", "Coordinates of k are in the reciprocal axes of the conventional cell.", "The remaining notes are on the crystal's structure and ground state.", "In a crystal of molecules, the gap in r²SCAN+rVV10 was typically 35 to 45% narrower than by G₀W₀ in our tests."], "structure": {"cell": {"a": 5.974, "b": 13.59, "c": 10.386, "beta": 98.15}, "sites": [["C", "4a", 0, 0.0371, 0], ["C", "4a", 0.0727, 0.2048, 0.9267], ["C", "4a", 0.145, 0.3852, 0.4023], ["C", "4a", 0.2167, 0.448, 0.8425], ["C", "4a", 0.2424, 0.1547, 0.1416], ["H", "4a", -0.0219, 0.4162, 0.4077], ["H", "4a", 0.0031, 0.1771, 0.8316], ["H", "4a", 0.0694, 0.419, 0.881], ["H", "4a", 0.1407, 0.3514, 0.3066], ["H", "4a", 0.1742, 0.2235, 0.174], ["H", "4a", 0.1638, 0.4749, 0.7439], ["H", "4a", 0.1854, 0.3304, 0.4781], ["H", "4a", 0.2425, 0.2328, 0.922], ["H", "4a", 0.2441, 0.1002, 0.2171], ["H", "4a", 0.3433, 0.3915, 0.8406], ["H", "4a", 0.4136, 0.1691, 0.1211], ["H", "4a", 0.4707, 0.235, 0.4562], ["P", "4a", 0.1405, 0.0801, 0.5786], ["N", "4a", 0.0971, 0.1253, 0.0228], ["N", "4a", 0.3044, 0.4674, 0.4206], ["F", "4a", 0.1194, 0.0384, 0.7233], ["F", "4a", 0.1657, 0.1241, 0.4351], ["F", "4a", 0.2584, 0.1795, 0.6433], ["F", "4a", 0.3882, 0.0302, 0.5842], ["F", "4a", 0.3951, 0.3685, 0.0744]], "relaxed_in": "r²SCAN+rVV10", "starting_structure": "a measured one from the Crystallography Open Database"}, "values": {"electron_mass_mₑ": 5.6, "electron_masses_by_direction_mₑ": {"at 7° from [101]": 2.5, "at 23° from [10−1]": 7.7, "along b": "over 50"}, "electron_density_of_states_mass_mₑ": 8.3, "effective_density_of_conduction_states_at_300_K_per_cm3": 6e+20, "conduction_bottom_at": "near k = (0.46, 0, 0.02)", "distance_to_the_next_conduction_band_eV": 0.05, "hole_mass_mₑ": 7.3, "hole_masses_by_direction_mₑ": {"along b": 5.4, "at 18° from [101]": 6.8, "at 12° from [10−1]": 13}, "hole_density_of_states_mass_mₑ": 6.4, "effective_density_of_valence_states_at_300_K_per_cm3": 4e+20, "valence_top_at": "Γ", "distance_to_the_next_valence_band_eV": 0.0}, "ground_state": {"method": "r²SCAN+rVV10", "program": "dft", "energy_above_hull_meV_per_atom": 154, "magnetic_order": "none"}, "notes_on_the_results": {"notes": ["Electrons, whose edge lies at a point near k = (0.46, 0, 0.02): 2.54 mₑ at 7° from [101], 7.74 at 23° from [10−1] and 89 along b, with a harmonic mean of 5.62. Their density-of-states mass, with all bands and valleys, is 8.30 mₑ. At the edge's own wavevector, the next band lies 0.26 eV higher. Among the states within 0.1 eV of the edge, that vertical distance falls to about 0.05 eV.", "The remaining notes are on the crystal's structure and ground state.", "Its volume ends 8% smaller than in the measured structure from which it began. The calculation leaves out thermal and zero-point expansion."], "on_the_method": {"known_error": "We have no test on crystals of molecules or on bands as narrow as its electrons' and holes', whose masses depend strongly on the functional, and whose real carriers often hop as small polarons."}}, "run_times": {"this_property": ["r²SCAN+rVV10 single point with band energies, 6 runs (50 atoms, 24 k-points): from 13 s (bands at 1 k-point) to 1.7 min (bands at 320 k-points) on 16 vCPUs (Intel Xeon), summing to 5.8 min.", "BoltzTraP2, band interpolation and Boltzmann transport (50 atoms, 4 bands, 412 irreducible k-points): 4 s on 4 vCPUs (AMD EPYC).", "Together these used 93 vCPU-minutes."]}}